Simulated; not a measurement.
{"formula": "Y2Pd4InSn3", "space_group": "P-4m2", "property": "electric field gradients and quadrupole couplings", "method": {"name": "r²SCAN", "program": "our DFT code", "known_error": "In our tests on 74 crystals, 83 quadrupole couplings of various elements lay typically 10% from the measured ones, and within 25% four times in five, though small ones can be far off."}, "notes": ["The gradients are for atoms at rest. Vzz is the tensor's principal value of largest size. A coupling is the size of eQVzz/h, for the isotope's tabulated quadrupole moment Q (Stone, IAEA, INDC(NDS)-0833, 2021). A site's number counts its element's sites in the structure's order.", "Spin–orbit coupling is left out, which can move the gradients at and beside In and Sn. In our tests it moved some heavy elements' by next to nothing, and Bi's in Bi₂Se₃ by over half."], "caution": "Some of these results are doubtful; see the notes after them.", "values": {"sites": {"Y": {"Vzz_1e21_V_per_m2": 2.69, "asymmetry": 0.41}, "Pd1": {"Vzz_1e21_V_per_m2": 0.86, "asymmetry": 0.0, "isotope": "105Pd", "quadrupole_coupling_size_MHz": 13.7, "highest_NQR_line_MHz": 4.11}, "Pd2": {"Vzz_1e21_V_per_m2": 1.11, "asymmetry": 0.0, "isotope": "105Pd", "quadrupole_coupling_size_MHz": 17.8, "highest_NQR_line_MHz": 5.33}, "Pd3": {"Vzz_1e21_V_per_m2": 1.12, "asymmetry": 0.93, "isotope": "105Pd", "quadrupole_coupling_size_MHz": 17.9, "highest_NQR_line_MHz": 4.78}, "In": {"Vzz_1e21_V_per_m2": -6.6, "asymmetry": 0.0, "Vzz_axis": "along c", "isotope": "115In", "quadrupole_coupling_size_MHz": 123, "highest_NQR_line_MHz": 20.5}, "Sn1": {"Vzz_1e21_V_per_m2": -5.43, "asymmetry": 0.0}, "Sn2": {"Vzz_1e21_V_per_m2": -1.1, "asymmetry": 0.82}}}, "structure": {"cell": {"a": 4.404, "c": 11.085}, "sites": [["Y", "2g", 0, 0.5, 0.2441], ["Pd", "1a", 0, 0, 0], ["Pd", "1b", 0.5, 0.5, 0], ["Pd", "2g", 0, 0.5, 0.6392], ["In", "1c", 0.5, 0.5, 0.5], ["Sn", "1d", 0, 0, 0.5], ["Sn", "2g", 0, 0.5, 0.8691]], "relaxed_in": "r²SCAN", "starting_structure": "a guess, made by putting other elements into a known structure and scaling its cell"}, "ground_state": {"method": "r²SCAN", "program": "our DFT code", "energy_above_hull_meV_per_atom": 69, "magnetic_order": "none"}, "notes_on_the_results": {"notes": ["By Löwdin's projections, In's p orbital along the axis of Vzz holds 0.92 electrons, and the two across it 0.71 each on average. These counts move charge from anions to cations, so they compare only between sites with like neighbours, and to about 0.03 electron. In our tests such counts followed large changes of a gradient, but not always those of about 10%.", "The gradient at Pd1, Pd2 and Pd3 is what is left of large parts that cancel. In our repeats of gradients over 0.3 × 10²¹ V/m² that passed our other checks, our DFT code's and VASP's sizes differed by over a quarter at 3 of 36 sites of Pd and 12 of 55 of Pt.", "At Y, Pd1, Pd2, Pd3, Sn1 and Sn2, a coarser mesh of k-points may change the gradient by up to a quarter, or by 0.04 × 10²¹ V/m² where it is small.", "Where the asymmetry is near 1, Vzz's sign and axis say little."]}, "run_times": {"this_property": ["Our DFT code, r²SCAN single point with electric field gradients (10 atoms, 1,960 k-points): 24 s on 16 vCPUs (AMD EPYC).", "Our DFT code, r²SCAN single point with electric field gradients (10 atoms, 800 k-points): 58 s on 4 vCPUs (AMD EPYC).", "Our DFT code, r²SCAN single point (10 atoms, 384 k-points): 48 s on 4 vCPUs (AMD EPYC).", "Together these used 13 vCPU-minutes."]}}